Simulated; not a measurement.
{"formula": "Gd2MgTl", "space_group": "Fm-3m", "property": "Bader charges", "method": {"name": "r²SCAN, with Bader's analysis of the density", "program": "our DFT code", "known_error": "In our tests on over 100 crystals, our DFT code's and VASP's mean charges of an element differed by 0.01 e in the median, and by about 0.3 e at most, in perchlorates, where our DFT code's match a calculation with all the electrons."}, "notes": ["A Bader charge is not an oxidation state: in a salt it's usually smaller, and in an alloy it also counts how the atoms share the space.", "Our own script averages the atoms' charges, and gives any maximum of the density on a bond between two like atoms of a non-metal or metalloid to those atoms.", "Electrons between the atoms, as in an electride, count as an atom's unless the density has a maximum there.", "The values leave out spin–orbit coupling.", "The remaining notes are on the crystal's structure and ground state.", "r²SCAN can choose the wrong magnetic order in a metal."], "caution": "The crystal's structure or ground state is in some doubt; see the notes after the results.", "structure": {"cell": {"a": 7.607}, "sites": [["Gd", "8c", 0.25, 0.25, 0.25], ["Mg", "4a", 0, 0, 0], ["Tl", "4b", 0.5, 0.5, 0.5]], "relaxed_in": "r²SCAN", "starting_structure": "a calculated one from the Materials Project"}, "values": {"mean_charges_e": {"Gd": 0.98, "Mg": -0.02, "Tl": -1.94}, "mean_basin_volumes_Å3": {"Gd": 24.1, "Mg": 21.9, "Tl": 39.9}}, "ground_state": {"method": "r²SCAN", "program": "our DFT code", "energy_above_hull_meV_per_atom": 11, "magnetic_order": "antiferromagnetic"}, "notes_on_the_results": {"notes": ["The remaining notes are on the crystal's structure and ground state.", "The crystal's relaxation began in space group I4/mmm with 4 atoms in the primitive cell, and ended within 0.03 Å of the higher symmetry of space group Fm-3m.", "In its magnetic order, a distortion strains the crystal by up to 1.0% and shifts atoms by up to 0.01 Å, which is averaged out in the structure that is given."]}, "run_times": {"this_property": ["Our DFT code, r²SCAN single point with Bader charges (8 atoms, 1,152 k-points, spin-polarised): 45 s on 16 vCPUs (AMD EPYC)."]}}